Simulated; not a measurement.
{"formula": "C4H4BrCuO4PS", "space_group": "P2_1/c", "property": "orbital make-up of the electronic states", "method": {"name": "r²SCAN+rVV10, with Löwdin's projections of the states", "program": "our DFT code", "known_error": "In our tests on 61 crystals, our DFT code and VASP agreed within 0.05 eV on a centre and 1 point on a share nine times in ten, but another choice of orbitals often changes a share by 10 to 60% of itself, and typically moves a centre by 0.1 eV, or by 0.3 for an early metal's d and 0.7 for a metal's p."}, "notes": ["Our DFT code projects the states on free atoms' orbitals, made orthogonal by Löwdin's method, and our own script averages over energy, so counts and shares are approximate.", "A shell's centre is the mean energy of the middle 80% of its filled states, over all its element's atoms, and its marks are the means around their 10% and 90% points. Its count includes its share of the bonds, so a formally empty shell has one too.", "What a shell has below the lowest energy that is counted, as in the 2s bands of N, O and F, is left out, so its count can be short.", "Energies are from the valence-band top, and states are counted down to −12 eV. A shell may have gaps between its marks, so its centre is a mean and needn't be a level. Weight in a distant band can pull a mark far out, and the centre too.", "The shares of the highest filled and the lowest empty state are means over any states that are degenerate with them. Those within 0.3 eV can differ, since a flatter band nearby can outweigh that state.", "The rest of the states lies in shells that aren't named, such as most elements' outer s, or in no orbital, as between the atoms. Most metals' empty p shells aren't projected on, so their neighbours' counts and shares take in part of that weight.", "These states are calculated without spin–orbit coupling, which would split Br 4p.", "The remaining notes are on the crystal's structure and ground state.", "r²SCAN binds monovalent Cu in oxides too weakly against divalent Cu and the metal, by about 0.1 eV for each Cu atom in our test against measurement. So it makes Cu₂O unstable against CuO and Cu, though the real one is stable.", "Without a U, the gap in r²SCAN+rVV10 of a compound with moments on an open d shell can be several times too narrow.", "r²SCAN+rVV10 can choose the wrong magnetic order, or give one to a crystal that really has none."], "caution": "The crystal's structure or ground state is in some doubt; see the notes after the results.", "structure": {"cell": {"a": 13.375, "b": 7.752, "c": 7.62, "beta": 95.68}, "sites": [["Cu", "4e", -0.0204, -0.0929, 0.1981], ["H", "4e", 0.1322, 0.1443, 0.3664], ["H", "4e", 0.19, 0.1977, 0.7885], ["H", "4e", 0.2086, 0.0184, 0.0405], ["H", "4e", 0.4952, 0.7035, 0.1437], ["C", "4e", 0.2425, 0.7588, 0.5535], ["C", "4e", 0.2622, 0.5853, 0.559], ["C", "4e", 0.3338, 0.6465, 0.0884], ["C", "4e", 0.4183, 0.7449, 0.1168], ["P", "4e", 0.1168, 0.6589, 0.0215], ["O", "4e", 0.0435, 0.6882, 0.5074], ["O", "4e", 0.1047, 0.5554, 0.8475], ["O", "4e", 0.1081, 0.5429, 0.1793], ["O", "4e", 0.1437, 0.272, 0.3738], ["S", "4e", 0.3872, 0.5415, 0.6024], ["Br", "4e", 0.3429, 0.097, 0.5974]], "relaxed_in": "r²SCAN+rVV10", "starting_structure": "a measured one from the Crystallography Open Database"}, "values": {"filled_shells": {"Cu 3d": {"electrons_per_atom": 9.2, "centre_eV": -1.88, "lower_mark_eV": -4.6, "upper_mark_eV": -0.6}, "H 1s": {"electrons_per_atom": 0.5, "centre_eV": -7.01, "lower_mark_eV": -9.2, "upper_mark_eV": -4.4}, "C 2p": {"electrons_per_atom": 2.8, "centre_eV": -4.41, "lower_mark_eV": -8.9, "upper_mark_eV": -0.4}, "P 3p": {"electrons_per_atom": 1.3, "centre_eV": -5.91, "lower_mark_eV": -8.7, "upper_mark_eV": -3.0}, "O 2p": {"electrons_per_atom": 5.1, "centre_eV": -3.9, "lower_mark_eV": -7.7, "upper_mark_eV": -1.0}, "S 3p": {"electrons_per_atom": 3.7, "centre_eV": -3.33, "lower_mark_eV": -6.9, "upper_mark_eV": -0.6}, "Br 4p": {"electrons_per_atom": 5.0, "centre_eV": -2.57, "lower_mark_eV": -5.7, "upper_mark_eV": -0.9}}, "shares_within_0.3_eV_of_the_valence_band_top_percent": {"C 2p": 47, "O 2p": 19, "Br 4p": 15, "Cu 3d": 12, "S 3p": 5, "the rest": 2}, "shares_within_0.3_eV_of_the_conduction_band_bottom_percent": {"Cu 3d": 66, "O 2p": 24, "C 2p": 2, "P 3p": 1, "S 3p": 1, "the rest": 6}, "shares_of_the_highest_filled_state_percent": {"C 2p": 66, "Br 4p": 28, "S 3p": 3, "O 2p": 1, "the rest": 1}, "shares_of_the_lowest_empty_state_percent": {"Cu 3d": 66, "O 2p": 23, "P 3p": 2, "C 2p": 2, "S 3p": 1, "the rest": 6}}, "ground_state": {"method": "r²SCAN+rVV10", "program": "our DFT code", "energy_above_hull_meV_per_atom": 254, "magnetic_order": "antiferromagnetic", "kind_of_order_is_decided_in_this_method": false}, "notes_on_the_results": {"notes": ["The remaining notes are on the crystal's structure and ground state.", "The crystal's relaxation moved far from the starting structure.", "The magnetic order is undecided, since the lowest states are too close to rank with confidence.", "The gap depends on the order: in r²SCAN+rVV10 and on the same k-points, another state, with a net moment of 0.5 μB per formula unit, has a gap that is 0.05 eV narrower."]}, "run_times": {"this_property": ["Our DFT code, r²SCAN+rVV10 single point with density of states (64 atoms, 48 k-points, 280-point k-mesh for the density of states, spin-polarised): 16 min on 16 vCPUs (AMD EPYC)."]}}